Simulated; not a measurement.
{"step": "Ru(CO)5* + O* → Ru(CO)4* + CO2*", "covered_by": "O*, 16 in the cell, or 10.1 a nm²", "face": "Ru(0001)", "about": "Part of a network of reactions for the thermal atomic layer deposition of Ru on itself. The slab was cut from the crystal at rev-vdW-DF2's lattice (a = 2.711, c = 4.276 Å), and is 6.4 Å thick, with its lowest 50% of atoms held. In rev-vdW-DF2's tests of this slab with Cl, CO and an adatom, a finer k-mesh than the energies' moved an energy of adsorption by up to 0.01 eV (0.5%), a wider cell (where the site was the same) by 0.01 eV (0.6%), and more held layers by 0.07 eV (3.3%), where the percentages are of those energies' mean size.", "method": "Plane-wave PAW DFT in our DFT code. rev-vdW-DF2 made the structures and vibrations, from starts that learned potentials proposed, and r²SCAN+rVV10, optB88-vdW and RPBE are single points on those structures. optB88-vdW is close kin to rev-vdW-DF2, so their agreement shows little. RPBE has no dispersion, so it binds large fragments too weakly, to the slab and to each other. A star marks what is adsorbed. Energies are electronic, with no zero-point energy unless they say so. PET-MAD ran with D3 dispersion. The slab is Ru100, with its lowest 50 atoms held, in a cell of 1.59 nm² by 25 Å, with a dipole correction. Its k-mesh is 2×2 shifted for structures and 3×3 shifted for energies, which are extrapolated from a Gaussian smearing of 0.2 eV. Each energy had a search for lower electronic states. rev-vdW-DF2's also tested for a magnet, and the other methods have spin only where it found one. In a bond or a structure the slab's atoms are marked (s) and the layer's (l), and z is from the slab's highest atom under the layer alone. Atoms count as bonded within 1.22 times the sum of their covalent radii plus 0.1 Å, and hollows of different stacking aren't told apart. Wavenumbers are with the slab held still, so by the reduced mass the stretch of a bond to one of its atoms is too low, by up to about half where that atom is much the lighter. The layer is held still too, so the stretch of a heavy atom's bond to one of its light atoms can be several times too low. The layer's copies are spectators, and whatever the equation names is added to them. Every structure has that same count, which stay whole on the slab but are arranged anew, and its energy is taken against the layer alone, as its own search arranged it, which needn't be the lowest way. What is added can squeeze the spectators into the rest of a small cell, which can cost more than on a wide face at this coverage. Only a metal atom that is added, bare or in a complex, may bond to spectators, and not if one of its ligands is their like. Any other bond to one counts as another species, and so as another step. Whether such a layer would form, or last at a process's temperature, isn't tested here. Each reactant and product is at its lowest found, in a cell of its own with the whole layer. But Ru(CO)5* was sought by landing the free molecule, so a lower form may lie behind a barrier. A path may pass through such a form, and the values still count from the given one.", "the_layer_alone_in_rev-vdW-DF2": {"copies_by_their_bonds": {"O to 3 Ru": 16}}, "search": "The learned potential PET-MAD began 36 scans and 80 guesses with the bonds half made, and refined the lowest. DFT tried 1 of its lowest paths, and a lower one may exist. Moves between sites, of the spectators too, are taken to be faster than the step.", "known_errors": ["Against 15 barriers of small molecules on Ru, Rh, Ir and NiAl, derived from measurements (three are those of functionals that match molecular beams, one of them RPBE), the mean absolute error was 0.41 eV (46% of the mean size) in rev-vdW-DF2, 0.50 (55%) in r²SCAN+rVV10, 0.35 (39%) in optB88-vdW and 0.16 (18%) in RPBE. On average rev-vdW-DF2 put the 7 from the gas 0.56 eV (77%) too low, the 5 splittings on the surface 0.29 eV (31%) too low and the 3 recombinations 0.28 eV (22%) too high. In rev-vdW-DF2, 29 differences between them of over 0.2 eV (0.87 on average) were 58% off, and 86% had the right sign. So rev-vdW-DF2 missed our pass mark (0.2 eV and 25%, with differences under 50% off and 85% right in sign). RPBE met it. Trends between faces are barely tested. No measured case had a halogen, a precursor or a large ligand, or was on Mo or a silicide.", "In all 26 whole reactions that were checked against tabulated enthalpies (of metal halides, carbonyls and RuO₄), all four methods put the way from the gaseous precursor to the film too far uphill, by a mean 1.6 to 1.9 eV a molecule (47% to 57% of the mean size). Their spread doesn't show this error, and how it's shared among the steps is unknown.", "That check is of clean faces. Among spectators only two values were checked, water's binding among O on Ru and CO's barrier to burning among O on Rh (with 0.44 of a layer, against the measured 0.5), and the mean absolute error was 0.18 eV (20% of the mean size) in rev-vdW-DF2, 0.33 (37%) in r²SCAN+rVV10, 0.18 (21%) in optB88-vdW and 0.27 (30%) in RPBE. These are too few for a pass.", "A lower arrangement may exist. A fragment that is no step's reactant has seldom had such a start.", "Of 161 random states and tops on covered faces, a search twice as long from another seed found one lower by over 0.1 eV for 29 (18%), by 1.12 eV at most, and only a higher one for 25. It found one for 1 of the 2 that had none.", "In 14 random cases with no spin in the narrower cells, VASP's r²SCAN+rVV10 gave the saddles' heights over their two ends within 0.008 eV of this program's on average (1.0% of their mean size), and 0.04 eV at worst."], "outcome": "On the lowest proposed path DFT couldn't converge this step's saddle, so the barrier is only an estimate, which may be too high or too low. The top is no stationary point: DFT relaxed it with its reacting coordinates held where PET-MAD's path was highest, and with springs on any other bond within the adsorbate that was about to part. ", "in_rev-vdW-DF2": {"apart": {"Ru(CO)5*": "Ru to 3 Ru; C to 1 Ru (×2)", "O*": "O to 3 Ru", "Ru(CO)4*": "Ru to 3 Ru; C to 3 Ru (×2); O to 1 Ru"}, "at_the_top": {"bonds_to_the_slab_Å": {"Ru1–Ru(s)": [2.71, 2.84, 2.9], "C4–Ru(s)": [2.27], "C8–Ru(s)": [1.92], "O12–Ru(s)": [2.02, 2.06]}, "own_bonds_Å": {"Ru1–C2": 1.95, "C2–O3": 1.14, "Ru1–C4": 2.15, "C4–O5": 1.18, "Ru1–C6": 1.95, "C6–O7": 1.14, "Ru1–C8": 2.41, "C8–O9": 1.17, "Ru1–C10": 1.92, "C10–O11": 1.14}, "bader_charge_e": -0.57, "bader_charges_e": {"Ru1": 0.75, "C2": 1.01, "O3": -1.06, "C4": 0.92, "O5": -1.07, "C6": 1.04, "O7": -1.06, "C8": 0.8, "O9": -1.07, "C10": 1.04, "O11": -1.06, "O12": -0.79}, "work_function_eV": {"the_layer_alone": 6.42, "with_it": 6.03}, "to_the_nearest_spectators_Å": ["C8–O(l) 2.81", "O12–O(l) 2.90", "O5–O(l) 2.90"]}}, "notes": ["Some of the clean face's values are from a cell of another width.", "The clean face's top is no saddle."], "doubts": ["Some of these results are doubtful; see the notes after them."], "notes_on_the_results": {"doubts": ["In rev-vdW-DF2 1 of 5 starts of Ru(CO)5* didn't stay as they were. The lowest of those became Ru(CO)4* + CO*, 0.46 eV above the given state, which may be short-lived.", "Ru(CO)5* on the clean face has a ligand that touches its Ru only by another atom than the usual C, which is 2.73 Å away.", "Ru(CO)5* on the clean face has a ligand that touches its Ru only by another atom than the usual C, which is 2.76 Å away.", "In rev-vdW-DF2 2 of 4 starts of Ru(CO)5* on the clean face didn't stay as they were. The lowest of those became Ru(CO)3* + 2 CO*, 0.07 eV above the given state, which may be short-lived.", "On PET-MAD 85 of 112 starts of Ru(CO)5* on the clean face broke up, so it may split as it lands. Its state is only the lowest that stayed whole.", "Ru(CO)4* has a ligand that touches its Ru only by another atom than the usual C, which is 2.72 Å away.", "Ru(CO)4* on the clean face has a ligand that touches its Ru only by another atom than the usual C, which is 2.64 Å away.", "In rev-vdW-DF2 1 of 5 starts of Ru(CO)4* on the clean face didn't stay as they were. The lowest of those became Ru(CO)3* + CO*, 0.22 eV above the given state, which may be short-lived.", "On PET-MAD 18 of 112 starts of Ru(CO)4* on the clean face broke up, so it may split as it lands. Its state is only the lowest that stayed whole."]}, "run_times": ["a search for a fragment's layers with the learned potential PET-MAD (137 atoms): 3,325 s on 16 vCPUs (AMD EPYC).", "anneals by molecular dynamics, and relaxations with a learned potential, and not DFT (116 atoms): 103 s on one shared H100.", "relaxations with a learned potential, and not DFT (116 atoms): 1 s on one shared H100.", "rev-vdW-DF2 relaxation of a slab in our DFT code, 4 runs (116 atoms): 72 to 121 s each on 16 vCPUs (AMD EPYC).", "rev-vdW-DF2 single point on a slab in our DFT code, with a search for lower electronic states, 4 runs (116 to 128 atoms): 48 to 1,910 s each on 16 vCPUs (AMD EPYC).", "a search for a fragment's poses with the learned potential PET-MAD (111 atoms): 2,005 s on 16 vCPUs (AMD EPYC).", "a search for a step's saddles with the learned potential PET-MAD, 2 runs (112 to 128 atoms): 4,559 to 5,142 s each on 16 vCPUs (AMD EPYC).", "a search for a fragment's poses among spectators with the learned potential PET-MAD (127 atoms): 1,653 s on 16 vCPUs (AMD EPYC).", "rev-vdW-DF2 search for a saddle and its ends in our DFT code, with the learned potential PET-MAD choosing the steps (128 atoms): 2,135 s on 16 vCPUs (AMD EPYC).", "r²SCAN+rVV10 single point on a slab in our DFT code, with a search for lower electronic states, 2 runs (116 to 128 atoms): 282 to 516 s each on 16 vCPUs (AMD EPYC, Intel Xeon).", "optB88-vdW single point on a slab in our DFT code, with a search for lower electronic states, 2 runs (116 to 128 atoms): 92 to 204 s each on 16 vCPUs (AMD EPYC, Intel Xeon).", "RPBE single point on a slab in our DFT code, with a search for lower electronic states, 2 runs (116 to 128 atoms): 85 to 140 s each on 16 vCPUs (AMD EPYC, Intel Xeon).", "rev-vdW-DF2 force constants of an adsorbate by finite differences in our DFT code, 2 runs (128 atoms): 1,270 to 1,520 s each on 16 vCPUs (AMD EPYC)."]}